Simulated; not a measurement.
{"formula": "BiSbTe3", "space_group": "P2/m", "property": "a dopant's or impurity's charge states, levels and formation energy", "of": {"defect": "interstitial Mo"}, "series": ["Guests between the atoms in BiSbTe3 (P2/m)", "Mo between the atoms in different crystals"], "results": {"r²SCAN+rVV10": {"method": {"name": "r²SCAN+rVV10 supercell at one k-point, searched from several starting structures in PBEsol, with more supplied afterwards, corrected for its size, and set against HSE06's band edges, with the energies of the states that are stable or nearly so from a larger supercell of 100 atoms at four k-points", "program": "VASP 6.6.1 for the supercells and the alignment of the band edges, and our DFT code for the host's permittivities, gap in HSE06 and competing phases, with our own scripts for the search, the relaxations and the size correction", "known_error": "As it's run here, against 10 measured levels of interstitials (all in Si or Ge), this method was 0.08 eV off on average, or 7% of the gap (18% at worst), where guessing mid-gap is 27% off. Any that it didn't find in the gap (2) count as at its edge. That passed our mark. As it's run here, against 33 measured levels of 4d and 5d metals on a site (21 in Si or Ge), this method was 0.18 eV off on average, or 14% of the gap (35% at worst), and mostly too high, where guessing mid-gap is 26% off. Any that it didn't find in the gap (5) count as at its edge. That passed our mark. For impurities of all sorts it missed our pass mark in Ge, since it lacked over a fifth of the levels and it often mistook the change from one guest to another: 29 levels were 24% of the gap off on average, and mostly too high. The tests of the method as it's run here weren't blind: the calculation, and our rules for which values count, were refined after results on those cases had been seen, though nothing was fitted to them. Formation energies were checked only for 8 interstitial 3d metals in Si, and were 0.43 eV (16%) from measured ones on average, and mostly too low.", "formation_energies": "They are VASP's, all lowered by 0.06 eV, which is our DFT code's difference from it on single points at a charge of +3, each with its own elements. That is because VASP's PAW files here are lighter."}, "values": {"host_band_gap_in_HSE06_eV": 0.6, "stable_charges": [3, 2, 1, 0], "further_charges_may_be_stable": true, "transition_levels": [{"charges": "+3/+2", "above_valence_band_eV": 0.36, "below_conduction_band_eV": 0.25}, {"charges": "+2/+1", "above_valence_band_eV": 0.51, "below_conduction_band_eV": 0.09}, {"charges": "+1/0", "above_valence_band_eV": 0.52, "below_conduction_band_eV": 0.08}], "formation_energy_with_fermi_level_at_valence_band_top_eV": {"+3": 1.33, "+2": 1.68, "+1": 2.2, "0": 2.72}, "formation_energy_with_fermi_level_in_mid_gap_eV": 2.24, "growth_for_these_energies": {"favours_the_defect": "most", "chemical_potentials_from_elements_at_0_K_eV": {"Mo": -0.48}, "in_equilibrium_with": ["elemental Sb", "solid Sb₂Te₃ from the Materials Project", "solid MoTe₂ from the Materials Project"]}, "unpaired_electrons": {"+3": 3, "+2": 2, "+1": 1, "0": 0}, "capture_of_a_carrier": {"check_of_the_relaxation_energy": {"method": "r²SCAN+rVV10 in VASP, on its own structures, corrected for each cell's size", "in_the_first_supercell_at_one_k_point_eV": 0.44, "in_100_atoms_with_four_k_points_eV": 0.41, "doubt": "With the atoms held in the first supercell, that method's carrier may be mixed with its band, so that value isn't settled."}, "charge_before": 2, "captures": "hole", "zero_phonon_line_eV": 0.36, "relaxation_energy_eV": null, "mean_phonon_energy_meV": null, "huang_rhys_factor": null, "classical_barrier_to_nonradiative_capture_eV": null, "emission_peak_if_radiative_eV": null, "emission_width_at_300_K_eV": null}}, "bader_charges": {"method": "Bader's partition of r²SCAN+rVV10's density in our DFT code, on VASP's structures and spins, in units of e. They are usually much smaller than formal charges.", "by_the_cell's_charge": {"+3": {"guest": 0.89, "nearest_neighbours": [{"element": "Sb", "count": 1, "mean_charge": 0.63, "in_the_perfect_crystal": 0.6}, {"element": "Te", "count": 6, "mean_charge": -0.42, "in_the_perfect_crystal": -0.38}]}, "+2": {"guest": 0.78, "nearest_neighbours": [{"element": "Sb", "count": 1, "mean_charge": 0.43, "in_the_perfect_crystal": 0.6}, {"element": "Te", "count": 6, "mean_charge": -0.41, "in_the_perfect_crystal": -0.38}]}, "+1": {"guest": 0.69, "nearest_neighbours": [{"element": "Sb", "count": 1, "mean_charge": 0.36, "in_the_perfect_crystal": 0.6}, {"element": "Te", "count": 6, "mean_charge": -0.41, "in_the_perfect_crystal": -0.38}]}, "0": {"guest": 0.6, "nearest_neighbours": [{"element": "Sb", "count": 1, "mean_charge": 0.3, "in_the_perfect_crystal": 0.6}, {"element": "Te", "count": 6, "mean_charge": -0.42, "in_the_perfect_crystal": -0.38}]}}}, "second_code": {"method": "Our DFT code repeated the stable states in r²SCAN+rVV10 as single points on VASP's structures and spins, with its own PAW files and its own energies of the elements. It then searched each for a lower electronic state, with the spin free and the atoms held. The structures, the band edges, any change in a larger supercell and any hydrogen-like estimate are taken from the first calculation, so those aren't checked.", "levels_above_valence_band": {"(+3/+2)": {"VASP_eV": 0.36, "dft_eV": 0.36, "difference_as_percent_of_the_gap": 0.0}, "(+2/+1)": {"VASP_eV": 0.51, "dft_eV": 0.53, "difference_as_percent_of_the_gap": 2.5}, "(+1/0)": {"VASP_eV": 0.52, "dft_eV": 0.54, "difference_as_percent_of_the_gap": 3.1}}, "formation_energy_from_the_elements_in_mid_gap": {"VASP_eV": 1.82, "dft_eV": 1.76, "difference_as_percent": -3.5}, "search_by_charge": {"+3": "It found no state more than 0.05 eV lower.", "+2": "It found no state more than 0.05 eV lower.", "+1": "It found no state more than 0.05 eV lower.", "0": "It found no state more than 0.05 eV lower."}}, "g0w0": {"method": "Our DFT code ran G₀W₀ from r²SCAN, without spin–orbit coupling, on the host's own cell, with a k-mesh of 4×2×2, and on the defect's closed shells, with the supercell's 50 sites and one k-point. A closed shell's quasiparticle gives the level with the atoms held, and our own code corrects that for the cell's size, taking its charge as a point. VASP's energy of the relaxation that follows is added where an electron leaves, and subtracted where one arrives. A level that takes several electrons at once is the mean of its steps. These levels weren't converged in the cell's size or checked against measurements, and a d or f level can depend strongly on the functional from which G₀W₀ starts.", "host's_gap_eV": 0.57, "levels": {"(+1/0)": {"r²SCAN+rVV10's_level_as_percent_of_HSE06's_gap": 86, "G₀W₀'s_level_above_its_valence_band_eV": 0.41, "as_percent_of_its_gap": 72, "steps": [{"from_charge": 0, "to_charge": 1, "G₀W₀'s_level_with_the_atoms_held_eV": 0.26, "r²SCAN+rVV10's_relaxation_energy_eV": 0.11, "change_in_a_larger_supercell_eV": 0.05}]}}}}, "HSE06": {"method": {"name": "HSE06 supercell at one k-point, with the atoms relaxed from where r²SCAN+rVV10 left them after a search in PBEsol, and from the structures that were supplied afterwards, and corrected for its size, with r²SCAN+rVV10's changes of energy in a larger supercell of 100 atoms at four k-points", "program": "Our DFT code, after the semilocal runs in VASP 6.6.1, with our own scripts for the search, the relaxations and the size correction", "known_error": "As it's run here, against 9 measured levels of interstitials (all in Si or Ge), this method was 0.13 eV off on average, or 12% of the gap (28% at worst), where guessing mid-gap is 26% off. Any that it didn't find in the gap (2) count as at its edge. That missed our pass mark, since it lacked over a fifth of the levels. It gave no value for 1 more. As it's run here, against 33 measured levels of 4d and 5d metals on a site (21 in Si or Ge), this method was 0.12 eV off on average, or 10% of the gap (32% at worst), and mostly too high, where guessing mid-gap is 26% off. Any that it didn't find in the gap (6) count as at its edge. That passed our mark. For impurities of all sorts it missed our pass mark in Ge, since it lacked over a fifth of the levels and it often mistook the change from one guest to another: 30 levels were 24% of the gap off on average, and mostly too high. The tests of the method as it's run here weren't blind: the calculation, and our rules for which values count, were refined after results on those cases had been seen, though nothing was fitted to them."}, "values": {"host_band_gap_eV": 0.63, "stable_charges": [3, 2, 0], "further_charges_may_be_stable": true, "transition_levels": [{"charges": "+3/+2", "above_valence_band_eV": 0.42, "below_conduction_band_eV": 0.21}, {"charges": "+2/0", "above_valence_band_eV": 0.61, "below_conduction_band_eV": 0.02}], "capture_of_a_carrier": {"check_of_the_relaxation_energy": {"method": "r²SCAN+rVV10 in VASP, on its own structures, corrected for each cell's size", "in_the_first_supercell_at_one_k_point_eV": 0.44, "in_100_atoms_with_four_k_points_eV": 0.41, "doubt": "With the atoms held in the first supercell, that method's carrier may be mixed with its band, so that value isn't settled."}, "charge_before": 2, "captures": "hole", "zero_phonon_line_eV": 0.42, "relaxation_energy_eV": null, "mean_phonon_energy_meV": null, "huang_rhys_factor": null, "classical_barrier_to_nonradiative_capture_eV": null, "emission_peak_if_radiative_eV": null, "emission_width_at_300_K_eV": null}}}, "DD-RSH-CAM": {"method": {"name": "DD-RSH-CAM supercell at one k-point, with the atoms relaxed from where r²SCAN+rVV10 left them after a search in PBEsol, and from the structures that were supplied afterwards, and corrected for its size, with r²SCAN+rVV10's changes of energy in a larger supercell of 100 atoms at four k-points", "program": "Our DFT code, after the semilocal runs in VASP 6.6.1, with our own scripts for the search, the relaxations and the size correction", "known_error": "As it's run here, against 9 measured levels of interstitials (all in Si or Ge), this method was 0.23 eV off on average, or 20% of the gap (54% at worst), and mostly too high, where guessing mid-gap is 26% off. Any that it didn't find in the gap (2) count as at its edge. That missed our pass mark, since it lacked over a fifth of the levels. It gave no value for 1 more. As it's run here, against 31 measured levels of 4d and 5d metals on a site (21 in Si or Ge), this method was 0.17 eV off on average, or 13% of the gap (32% at worst), and mostly too high, where guessing mid-gap is 25% off. Any that it didn't find in the gap (6) count as at its edge. That passed our mark. It gave no value for 2 more. For impurities of all sorts it missed our pass mark in Ge, since it lacked over a fifth of the levels and it often mistook the change from one guest to another: 30 levels were 23% of the gap off on average, and mostly too high. The tests of the method as it's run here weren't blind: the calculation, and our rules for which values count, were refined after results on those cases had been seen, though nothing was fitted to them."}, "values": {"host_band_gap_eV": 0.47, "stable_charges": null, "transition_levels": [{"charges": "+3/+2", "above_valence_band_eV": 0.43, "below_conduction_band_eV": 0.04}, {"charges": "+2/+1", "above_valence_band_eV": null, "below_conduction_band_eV": null}, {"charges": "+1/0", "above_valence_band_eV": null, "below_conduction_band_eV": null}]}}}, "agreement": "The functionals r²SCAN+rVV10 and HSE06 agree that this defect can turn positive (a donor level), but not on its charges: in r²SCAN+rVV10 it is stable at a charge of +3, +2, +1 and 0; in HSE06 at +3, +2 and 0. A level counts here however deep it is, and needn't dope the crystal. Further charges may be stable in each. The defect has no settled list of charges in DD-RSH-CAM. The one level that can be compared is (+3/+2): r²SCAN+rVV10, HSE06 and DD-RSH-CAM put it 60%, 67% and 91% of the way up their gaps, and differ by 31% of the gap. Levels that aren't settled in DD-RSH-CAM are left out of this comparison, and may differ more. These results aren't independent: they share the structures that were supplied, the hybrids otherwise start from r²SCAN+rVV10's structures and spins, or from each other's, and try no other charge, and r²SCAN+rVV10 takes HSE06's band edges. At a charge of +2 their spins differ, with a net moment of 2 μB in r²SCAN+rVV10, 2 μB in HSE06 and 4 μB in DD-RSH-CAM.", "formation_energy_from_the_elements_in_mid_gap": {"about": "The guest comes from its element at 0 K, and any atom that it replaces returns to its own, so no compound limits their chemical potentials. The Fermi level is in the middle of HSE06's gap, and each method has its own lowest charge there. The elements have r²SCAN's structures and magnetic orders in each method, but for weak moments and moves worth under 0.05 eV, and any change that r²SCAN found in a larger supercell is added in each, unless the notes on HSE06 say otherwise. Unless it's noted otherwise, the r²SCAN and rev-vdW-DF2 values are VASP's, shifted by our DFT code's difference from it on single points in r²SCAN. The HSE06 value comes from the same code and supercells as its levels, with no dispersion forces. The rev-vdW-DF2 value comes from single points in VASP on r²SCAN's structures and spins, at each charge within 0.5 eV of the lowest in r²SCAN. HSE06's and rev-vdW-DF2's formation energies haven't been checked against measurements. The charge in mid-gap is +3 in r²SCAN+rVV10, +3 in HSE06, +2 in rev-vdW-DF2. HSE06's value rests on elemental Mo, and a hybrid is poorly suited to a metal with partly filled d bands.", "r²SCAN+rVV10": {"program": "VASP, shifted towards our DFT code", "charge": 3, "energy_eV": 1.76}, "HSE06": {"program": "our DFT code", "charge": 3, "energy_eV": 1.47, "by_charge_with_fermi_level_at_valence_band_top_eV": {"+3": 0.52, "+2": 0.94, "0": 2.17}}, "rev-vdW-DF2": {"program": "VASP, shifted towards our DFT code", "charge": 2, "energy_eV": 2.08}, "agreement": {"on_the_sign": "they agree", "spread_eV": 0.61, "spread_as_percent_of_the_mean_size": 34}}, "explaining_quantities": {"about": "These are for the first supercell, and the charges that came out stable, except those whose energy is only an estimate. Each functional relaxes from the last one's structure, and stops once it's predicted to gain under 8 meV more (16 in r²SCAN, after its first step), so distances may be a few hundredths of an Å off its own minimum, or still the last one's. One k-point can split bonds that should be equal, by as much as 6% for a soft centre in a narrow gap, and so a splitting of that size doesn't show a real distortion. A guest's move off its site may be false too. Orbitals are Kohn–Sham ones at the supercell's one k-point, which misses the band edges, and count from that functional's own valence-band top with no correction for the cell's charge, so they aren't transition levels. The nearest atoms needn't all be bonded.", "host_band_edges_on_r²SCAN+rVV10's_structure_with_the_mean_potentials_aligned": {"r²SCAN+rVV10": {"valence_band_top_eV": 0.0, "conduction_band_bottom_eV": 0.44}, "HSE06": {"valence_band_top_eV": -0.16, "conduction_band_bottom_eV": 0.44}}, "host_static_permittivity_in_r²SCAN_principal_values": [27.1, 157.0, 159.9], "r²SCAN+rVV10": {"moments_and_shares": "within VASP's atomic spheres", "by_charge": {"+3": {"nearest_atoms_Å": {"Te": [2.8, 2.81, 2.83, 2.83, 2.83, 2.85], "Sb": [3.42, 3.43]}, "largest_move_of_a_host_atom_Å": 0.24, "the_cell's_moment_μB": 3, "moment_on_the_guest_μB": 2.38, "highest_filled_orbital": {"eV": -0.2, "percent_on_the_guest": 8}, "lowest_empty_orbital": {"eV": 0.5, "percent_on_the_guest": 22}}, "+2": {"no_atom_moved_in_this_functional": true, "nearest_atoms_Å": {"Sb": [2.76], "Te": [2.81, 2.83, 2.84, 2.85, 2.93, 2.93]}, "largest_move_of_a_host_atom_Å": 0.28, "the_cell's_moment_μB": 2, "moment_on_the_guest_μB": 1.69, "highest_filled_orbital": {"eV": -0.19, "percent_on_the_guest": 9}, "lowest_empty_orbital": {"eV": 0.48, "percent_on_the_guest": 28}}, "+1": {"nearest_atoms_Å": {"Sb": [2.69], "Te": [2.78, 2.81, 2.85, 2.86, 2.96, 2.98]}, "largest_move_of_a_host_atom_Å": 0.37, "the_cell's_moment_μB": 1, "moment_on_the_guest_μB": 0.99, "highest_filled_orbital": {"eV": 0.13, "percent_on_the_guest": 48}, "lowest_empty_orbital": {"eV": 0.48, "percent_on_the_guest": 31}}, "0": {"nearest_atoms_Å": {"Sb": [2.62], "Te": [2.75, 2.81, 2.83, 2.87, 2.95, 3.01]}, "largest_move_of_a_host_atom_Å": 0.36, "the_cell's_moment_μB": 0, "highest_filled_orbital": {"eV": 0.1, "percent_on_the_guest": 45}, "lowest_empty_orbital": {"eV": 0.7, "percent_on_the_guest": 13}}}}, "HSE06": {"moments_and_shares": "Hirshfeld's and Voronoi's, in our DFT code", "by_charge": {"+3": {"nearest_atoms_Å": {"Te": [2.8, 2.8, 2.83, 2.84, 2.84, 2.85], "Sb": [3.44, 3.46]}, "largest_move_of_a_host_atom_Å": 0.25, "the_cell's_moment_μB": 3, "moment_on_the_guest_μB": 2.44, "highest_filled_orbital": {"eV": -0.2, "percent_on_the_guest": 3}, "lowest_empty_orbital": {"eV": 0.82, "percent_on_the_guest": 11}}, "+2": {"nearest_atoms_Å": {"Sb": [2.75], "Te": [2.81, 2.82, 2.82, 2.85, 2.9, 2.9]}, "largest_move_of_a_host_atom_Å": 0.31, "the_cell's_moment_μB": 2, "moment_on_the_guest_μB": 1.75, "highest_filled_orbital": {"eV": -0.17, "percent_on_the_guest": 3}, "lowest_empty_orbital": {"eV": 0.85, "percent_on_the_guest": 13}}, "0": {"nearest_atoms_Å": {"Sb": [2.59], "Te": [2.75, 2.79, 2.8, 2.86, 2.94, 2.99]}, "largest_move_of_a_host_atom_Å": 0.39, "the_cell's_moment_μB": 0, "highest_filled_orbital": {"eV": 0.09, "percent_on_the_guest": 30}, "lowest_empty_orbital": {"eV": 0.99, "percent_on_the_guest": 4}}}}, "DD-RSH-CAM": {"moments_and_shares": "Hirshfeld's and Voronoi's, in our DFT code", "by_charge": {"+3": {"is_settled": false, "nearest_atoms_Å": {"Te": [2.81, 2.81, 2.84, 2.85, 2.84, 2.86], "Sb": [3.44, 3.45]}, "largest_move_of_a_host_atom_Å": 0.26, "the_cell's_moment_μB": 3, "moment_on_the_guest_μB": 2.51, "highest_filled_orbital": {"eV": -0.23, "percent_on_the_guest": 2}, "lowest_empty_orbital": {"eV": 0.62, "percent_on_the_guest": 12}}, "+2": {"is_settled": false, "nearest_atoms_Å": {"Te": [2.86, 2.86, 2.88, 2.88, 2.88, 2.89], "Bi": [3.39, 3.39]}, "largest_move_of_a_host_atom_Å": 0.23, "the_cell's_moment_μB": 4, "moment_on_the_guest_μB": 2.87, "highest_filled_orbital": {"eV": 0.21, "percent_on_the_guest": 19}, "lowest_empty_orbital": {"eV": 0.7, "percent_on_the_guest": 8}}}}}, "structure": {"host": {"relaxed_in": "r²SCAN+rVV10", "relaxed_by": "our DFT code", "cell": {"a": 7.526, "b": 4.339, "c": 10.692, "beta": 103.61}, "sites": [["Bi", "2m", 0.3967, 0, 0.1951], ["Sb", "2n", 0.1013, 0.5, 0.8084], ["Te", "1a", 0, 0, 0], ["Te", "1e", 0.5, 0.5, 0], ["Te", "2m", 0.2064, 0, 0.646], ["Te", "2n", 0.2771, 0.5, 0.3604]], "starting_structure": "an ordered model of a disordered alloy, made by putting other elements into a structure from the Materials Project or the Crystallography Open Database and relaxing it with the learned potential PET-OMat"}, "defect_in_r²SCAN+rVV10": {"supercell_vectors_Å": [[-7.526, 8.678, 0.004], [5.016, 4.339, 10.388], [2.51, 8.678, -10.393]], "the_16_nearest_atoms_from_the_guest_by_charge_Å": {"+3": [["Te", -1.1, 2.06, -1.55], ["Te", 1.13, -2.05, 1.55], ["Te", -1.09, -2.1, -1.56], ["Te", -2.41, -0.01, 1.49], ["Te", 2.42, 0.01, -1.48], ["Te", 1.12, 2.11, 1.55], ["Sb", 0.0, 0.03, 3.42], ["Sb", 0.02, -0.03, -3.43], ["Te", -2.49, -4.38, 1.41], ["Te", 2.51, 4.4, -1.4], ["Te", -2.51, 4.39, 1.42], ["Te", 2.52, -4.4, -1.43], ["Te", -5.09, -0.01, -1.38], ["Te", 5.11, 0.01, 1.39], ["Bi", -3.77, 2.06, -3.11], ["Bi", 3.8, -2.06, 3.14]], "+2": [["Sb", 0.0, 0.18, -2.76], ["Te", 2.6, 0.07, -1.08], ["Te", -1.23, 2.28, -1.13], ["Te", 1.04, -1.95, 1.78], ["Te", -1.28, -2.32, -1.03], ["Te", 1.03, 2.07, 1.79], ["Te", -2.39, 0.0, 1.7], ["Sb", -0.04, 0.08, 3.68], ["Sb", 0.04, -4.26, -2.8], ["Te", 2.46, -4.33, -1.13], ["Te", 2.46, 4.38, -1.12], ["Bi", -3.83, -2.12, -2.87], ["Bi", 3.75, -2.19, -2.93], ["Te", -5.12, 0.03, -1.12], ["Bi", -3.84, 2.13, -2.88], ["Bi", 3.75, 2.3, -2.95]], "+1": [["Sb", 0.05, 0.29, -2.68], ["Te", -1.27, -2.34, -0.8], ["Te", 2.64, 0.04, -0.97], ["Te", -1.3, 2.34, -0.99], ["Te", 1.04, -1.92, 1.84], ["Te", -2.37, 0.0, 1.78], ["Te", 1.02, 2.06, 1.89], ["Sb", -0.06, 0.05, 3.77], ["Sb", -0.02, -4.24, -2.7], ["Te", 2.42, -4.3, -1.01], ["Bi", -3.76, -2.11, -2.7], ["Te", 2.43, 4.37, -0.98], ["Bi", 3.72, -2.18, -2.81], ["Bi", 3.74, 2.28, -2.8], ["Bi", -3.87, 2.16, -2.75], ["Te", -5.13, 0.04, -1.02]], "0": [["Sb", -0.02, 0.3, -2.6], ["Te", -1.31, -2.3, -0.76], ["Te", 2.68, 0.05, -0.85], ["Te", 1.01, -1.89, 1.84], ["Te", -1.35, 2.37, -0.91], ["Te", 0.95, 2.06, 1.89], ["Te", -2.41, 0.01, 1.8], ["Sb", -0.1, 0.05, 3.78], ["Te", 2.37, -4.26, -0.97], ["Sb", -0.07, -4.23, -2.65], ["Bi", -3.77, -2.1, -2.63], ["Bi", 3.66, -2.12, -2.77], ["Te", 2.4, 4.36, -0.96], ["Bi", 3.69, 2.25, -2.75], ["Bi", -3.88, 2.2, -2.7], ["Sb", 0.0, 4.49, -2.75]]}}}, "notes": {"on all the methods": ["Charges from +4 to 0 were calculated, in a supercell of 50 atoms whose images lie 11.5 Å apart. There, at one mean-value k-point, away from Γ, VASP relaxed 156 defect structures with PBEsol, and then, with r²SCAN+rVV10, the best at each charge that the defect held. A relaxation stops, often at its first step in the second functional, once it is predicted to gain under 4 meV more in the first or 8 meV in the second (16 after its first step), and that gain is counted. One that runs out of steps may have up to 50 meV left. The size correction (after Kumagai and Oba) uses a static permittivity of 27 to 160 by axis. Across a direct gap of only 0.47 eV that permittivity may be too large, and so the correction too small. It may also be unconverged. Of the structures in PBEsol, 96 began from random places, at charges of +3, +2, +1 and 0. An earlier best structure at each such charge was also relaxed further in PBEsol, towards a tolerance of 0.2 meV. Where PBEsol left other forms near the best there, the lowest few were relaxed in r²SCAN+rVV10 too. Last, nine in PBEsol began from the best structure of a nearby charge. That stage, with its finds carried to nearby charges, lowered the first supercell's own state by 0.11 eV at +3. Since the first supercell's size can decide between close structures, six more of them, at charges of +3, +2 and 0, were relaxed in r²SCAN+rVV10 in a larger one too. No clearly lower state came of that. After all that, one more structure was supplied, since other runs of ours suggested a lower state or a further stable charge. At +2 there was one that we had reached by relaxations, at this charge or others, in a further search of spins on some of the structures that this study had found in PBEsol. That one was relaxed in r²SCAN+rVV10 in the first supercell and, if it was sound there, in the larger one, which decides. That lowered r²SCAN+rVV10's own state by 0.15 eV at +2. Each form that we had reached so was also tried in PBEsol at any nearby charge where it seemed promising, and only the best were supplied.", "But for what was supplied, only its likeliest places and some random ones were calculated, so a lower one may have been missed.", "A guest that takes a host atom's site, and leaves that atom between the others, can count as this defect too, but the search often misses such forms. The values aren't compared with those of the two as separate defects, which may cost less.", "Only the nearest neighbours are listed, so longer bonds may be left out.", "Every value leaves out spin–orbit coupling, which in r²SCAN+rVV10 narrows the host's gap by 0.35 eV (78%).", "The host was relaxed with its symmetry kept. On a coarser k-mesh that both codes took, VASP's gap with the supercell's PAW files differs from our DFT code's in HSE06 by −0.069 eV (−11.4%), and in DD-RSH-CAM by −0.055 eV (−11.9%). The conduction-band bottom is set by our DFT code's gap, so depths below it from VASP's cells would change by as much against VASP's own.", "DD-RSH-CAM's share of exact exchange comes from the electronic permittivity in r²SCAN, and wasn't made self-consistent. Fitted to the screening in the random-phase approximation on r²SCAN's bands, its inverse range is 1.17 Å⁻¹.", "Spin–orbit coupling closes the host's gap in r²SCAN, or nearly does, and may invert its bands, so that gap's change may understate how far the edges move.", "The search can still miss a lower structure. In 91 settled defects of a random sample, twelve further random starting structures at each charge that they held lowered the least energy at some Fermi level by over 0.1 eV in 11, in r²SCAN's first supercell. The median of those falls was 0.4 eV (17% of the gap), and the largest 1.9 eV. Counting unstable charges too, 27 of 424 states fell by over 0.1 eV. This record's search had one more round than was tested there, and how often that still misses a structure wasn't measured.", "At a charge of +3, the search's last stage replaced its earlier state, for a gain of under 0.5 eV. That earlier state could still be the lower in a larger supercell or a hybrid.", "To scale any error here, 0.1 eV is 17% of this crystal's gap in HSE06. The tests and other runs of ours that the methods' notes cite mostly used earlier builds of the programs."], "on r²SCAN+rVV10": ["Aligned by the mean electrostatic potential, HSE06's valence-band top lies 0.16 eV below r²SCAN+rVV10's, and its conduction-band bottom 0.01 eV above r²SCAN+rVV10's, whose gap is 0.44 eV with the supercell's settings. Unless it is said below, a deep level stays put while those edges move, so its depth changes by that edge's shift.", "With r²SCAN+rVV10, VASP also relaxed the states that are stable or nearly so in a larger supercell, of 100 atoms whose images lie 15.1 Å apart, and corrected them likewise. That changed their energies by +0.18 eV at +3, +0.23 eV at +2, +0.27 eV at +1 and +0.32 eV at 0. In that cell they and the perfect crystal were last relaxed with four k-points in place of one, which by itself changed their energies by up to 0.05 eV. The results include those changes, while the structures and the relaxation that follows a capture are the first cell's. Any other charge takes the change of the nearest one that was repeated. Counting from the valence-band top, the first cell alone gave (+3/+2) at 0.31 eV; (+2/+1) at 0.47 eV; (+1/0) at 0.47 eV. A still larger cell might move the formation energy by up to as much again, either way.", "At a charge of +3, with three unpaired electrons and 91% of the atoms' spin on one Mo, it has 6 Te at 2.80 to 2.85 Å and 1 Sb at 3.42 Å. At a charge of +2, with two unpaired electrons and 83% of the atoms' spin on one Mo, it has 1 Sb at 2.76 Å and 6 Te at 2.81 to 2.93 Å. At a charge of +1, with one unpaired electron and 79% of the atoms' spin on one Mo, it has 1 Sb at 2.69 Å and 6 Te at 2.78 to 2.98 Å. At a charge of 0, it has 1 Sb at 2.62 Å and 6 Te at 2.75 to 3.01 Å.", "These energies put the crystal 2 meV per atom above its competing phases of other formulas, which is within the functional's error, so it is taken as level with them, which narrows the chemical potentials' range or fixes them. From its element at 0 K, whatever else that would form, it costs 0.48 eV less.", "At a charge of +2 the defect can capture a hole from the valence-band top, which frees 0.36 eV. The atoms then move, by 9.8 amu^½ Å in mass-weighted distance. Any error in HSE06's gap passes into these energies. With the atoms held, the captured hole's level lies near its band as the supercell's own run has that, which needn't be at the edge from which these energies count. So it may be mixed with that band's states, which would weaken the forces, and the relaxation energy, the phonons' energy, the Huang–Rhys factor, the barrier and any emission aren't settled. This isn't the light of a transition within Mo's own d or f shells, which wasn't calculated. In our tests of an earlier version of this method in GaN, emission peaks were 0.15 to 0.9 eV too low, or 4 to 26% of its gap.", "Where Mo has a partly filled d or f shell, its levels are less sure, since r²SCAN misplaces such a shell. No run was made at a negative charge, since the search stops where PBEsol shows no level of the defect's own for more electrons, so such a state isn't ruled out.", "These numbers aren't settled, and are only for information. With the Fermi level at the valence-band top, the formation energy came out at 2.13 eV at a charge of +4.", "The charges +2 and +1 are stable by 0.08 eV at most, which is within this method's error, so they may not all be stable.", "The chemical potentials rest on energies at 0 K in r²SCAN+rVV10, by our DFT code, of the elements, the host and any competing phases, each relaxed within its symmetry and searched for lower magnetic states in small cells. Those phases were picked from lists of known and predicted crystals by earlier calculations and learned potentials' estimates, so one may have been missed. Unmeasured cells that seem to be only the host with a little of the guest weren't counted."], "on HSE06": ["Our DFT code then relaxed the perfect cell and eight of the defect's structures in HSE06, on the same lattice but without dispersion forces. The perfect cell's atoms moved by up to 0.05 Å, which gained 0.05 eV, and the defect's structures were given the same moves beforehand. The valence-band top and the gap of 0.63 eV are HSE06's by our DFT code for the crystal's own cell, whose atoms were relaxed likewise, but on a k-mesh and with its symmetry kept. That widened the gap by 0.03 eV.", "At each structure's end our DFT code searched for a lower electronic state, with the net spin free. The atoms were held in that search, so it can miss a state that is lower only once they have moved. For the states that count it found none more than 0.03 eV lower.", "Last, this hybrid relaxed the defect straight from each supplied structure. At +2 that gave the state that counts, whose gain on relaxing is from there.", "With r²SCAN+rVV10, VASP also relaxed the states that are stable or nearly so in a larger supercell, of 100 atoms whose images lie 15.1 Å apart, and corrected them likewise. That changed their energies by +0.18 eV at +3, +0.23 eV at +2, +0.27 eV at +1 and +0.32 eV at 0. In that cell they and the perfect crystal were last relaxed with four k-points in place of one, which by itself changed their energies by up to 0.05 eV. HSE06 wasn't run in that cell, and its energies at those charges are given the same changes. Any other charge takes the change of the nearest one that was repeated.", "As the Fermi level rises through the gap, the defect's charge goes from +3 to +2, then 0. (+3/+2) lies 0.42 eV above the valence-band top and 0.21 eV below the conduction-band bottom. (+2/0) lies 0.61 eV above the valence-band top and 0.02 eV below the conduction-band bottom. It takes more than one electron at once, but there the charge +1 lies 0.00 eV higher, so near that a negative U isn't shown. No negative state was found to be stable in the gap.", "Counting from the valence-band top, the study from r²SCAN+rVV10's energies, in HSE06's gap of 0.60 eV on r²SCAN's structure, has (+3/+2) at 0.36 eV; (+2/+1) at 0.51 eV; (+1/0) at 0.52 eV.", "At a charge of +3, with three unpaired electrons and 81% of the atoms' spin on one Mo, it has 6 Te at 2.80 to 2.85 Å. At a charge of +2, with two unpaired electrons and 82% of the atoms' spin on one Mo, it has 1 Sb at 2.75 Å and 6 Te at 2.81 to 2.90 Å. At a charge of 0, it has 1 Sb at 2.59 Å and 6 Te at 2.75 to 2.99 Å.", "The defect's own relaxation in HSE06 gained 0.13 eV at +4, 0.02 eV at +3, 0.05 eV at +2, 0.07 eV at +1 and 0.07 eV at 0.", "At a charge of +2 the defect can capture a hole from the valence-band top, which frees 0.42 eV. The atoms then move, by 10.6 amu^½ Å in mass-weighted distance. Any error in HSE06's gap passes into these energies. With the atoms held, the captured hole's level lies near its band as the supercell's own run has that, which needn't be at the edge from which these energies count. So it may be mixed with that band's states, which would weaken the forces, and the relaxation energy, the phonons' energy, the Huang–Rhys factor, the barrier and any emission aren't settled. This isn't the light of a transition within Mo's own d or f shells, which wasn't calculated. This hybrid's light, as it's calculated here, wasn't checked against measurement.", "Where Mo has a partly filled d or f shell, its levels are less sure, since its starting structures and spins come mostly from semilocal functionals, and a hybrid too can misplace such a shell. No run was made at a negative charge, since the search stops where PBEsol shows no level of the defect's own for more electrons, so such a state isn't ruled out."], "on DD-RSH-CAM": ["Our DFT code then relaxed the perfect cell and eight of the defect's structures in DD-RSH-CAM, on the same lattice but without dispersion forces. The perfect cell's atoms moved by up to 0.02 Å, which gained 0.00 eV, and the defect's structures were given the same moves beforehand. The valence-band top and the gap of 0.47 eV are DD-RSH-CAM's by our DFT code for the crystal's own cell, whose atoms were relaxed likewise, but on a k-mesh and with its symmetry kept. That widened the gap by 0.01 eV. DD-RSH-CAM's share of exact exchange falls from 100% at short range to 3% at long range, which is the inverse of the crystal's electronic permittivity, and is half way between at 0.4 Å.", "At each structure's end our DFT code searched for a lower electronic state, with the net spin free. The atoms were held in that search, so it can miss a state that is lower only once they have moved. At a charge of +4 it found a state 0.15 eV lower, with a net moment of 2.0 μB, which isn't counted, since a carrier is in a band or a wide orbital there, which gains too much by exchange with itself in so small a cell.", "Last, this hybrid relaxed the defect straight from each supplied structure. At +2 that gave no clearly lower state that is counted.", "With r²SCAN+rVV10, VASP also relaxed the states that are stable or nearly so in a larger supercell, of 100 atoms whose images lie 15.1 Å apart, and corrected them likewise. That changed their energies by +0.18 eV at +3, +0.23 eV at +2, +0.27 eV at +1 and +0.32 eV at 0. In that cell they and the perfect crystal were last relaxed with four k-points in place of one, which by itself changed their energies by up to 0.05 eV. DD-RSH-CAM wasn't run in that cell, and its energies at those charges are given the same changes. Any other charge takes the change of the nearest one that was repeated. But the hybrid's state takes +0.11 eV at +2 instead, which is r²SCAN+rVV10's change for another of its structures or spins.", "As the Fermi level rises through the gap, the defect's charge seems to go from +3 to +2, then +1, then 0. (+3/+2) lies 0.43 eV above the valence-band top and 0.04 eV below the conduction-band bottom. (+2/+1) isn't settled: at a charge of +1, a further electron may well be held like the one before it, but this method can't show by how much. (+1/0) isn't settled: at a charge of +1, a further electron may well be held like the one before it, but this method can't show by how much. It isn't known whether the defect can turn negative.", "Counting from the valence-band top, the study from r²SCAN+rVV10's energies, in HSE06's gap of 0.6 eV, has (+3/+2) at 0.36 eV; (+2/+1) at 0.51 eV; (+1/0) at 0.52 eV. That puts (+3/+2) 0.25 eV, (+2/+1) 0.09 eV and (+1/0) 0.08 eV below HSE06's conduction-band bottom.", "At a charge of +3, with three unpaired electrons and 83% of the atoms' spin on one Mo, it has 6 Te at 2.81 to 2.86 Å. At a charge of +2, with four unpaired electrons and 72% of the atoms' spin on one Mo, it has 6 Te at 2.86 to 2.89 Å and 2 Bi at 3.39 Å.", "At a charge of 0 it can rearrange, but the best such structure that was found misses being stable by 0.05 eV where it comes nearest: it has 1 Sb at 2.60 Å and 6 Te at 2.75 to 2.98 Å.", "The defect's own relaxation in DD-RSH-CAM gained 0.05 eV at +4, 0.01 eV at +3, 0.02 eV at +2, 0.02 eV at +1 and 0.03 eV at 0.", "Where Mo has a partly filled d or f shell, its levels are less sure, since its starting structures and spins come mostly from semilocal functionals, and a hybrid too can misplace such a shell.", "These further numbers aren't settled. By DD-RSH-CAM's own states, at +4, +3, +2, +1 and 0, (+2/+1) lies 0.01 eV inside the conduction band, and (+1/0) lies 0.04 eV inside the conduction band."]}, "run_times": ["HSE06 single point, with a search for lower states, in our DFT code, 2 runs (50 to 51 atoms): 13 to 16 s each on one H100.", "HSE06 relaxation, with a search for lower states, in our DFT code, 8 runs (50 to 51 atoms): 161 to 3,112 s each on 8 vCPUs (AMD EPYC, Intel Xeon).", "HSE06 band edges of the host in our DFT code (10 atoms): 12 s on 16 vCPUs (AMD EPYC).", "HSE06 relaxation of the host's own cell in our DFT code (10 atoms): 47 s on 8 vCPUs (AMD EPYC).", "HSE06 band edges of the host in our DFT code (10 atoms): 24 s on 8 vCPUs (AMD EPYC).", "DD-RSH-CAM single point, with a search for lower states, in our DFT code (50 atoms): 219 s on 8 vCPUs (AMD EPYC).", "DD-RSH-CAM relaxation, with a search for lower states, in our DFT code, 8 runs (50 to 51 atoms): 155 to 2,355 s each on 8 vCPUs (AMD EPYC, Intel Xeon).", "DD-RSH-CAM band edges of the host in our DFT code (10 atoms): 14 s on 16 vCPUs (AMD EPYC).", "DD-RSH-CAM relaxation of the host's own cell in our DFT code (10 atoms): 58 s on 8 vCPUs (AMD EPYC).", "DD-RSH-CAM band edges of the host in our DFT code (10 atoms): 74 s on 8 vCPUs (Intel Xeon).", "HSE06 relaxation, with a search for lower states, in our DFT code (51 atoms): 24 s on one H100.", "DD-RSH-CAM relaxation, with a search for lower states, in our DFT code (51 atoms): 31 s on one H100.", "HSE06 single point of a reference in our DFT code (1 atoms): 11 s on 8 vCPUs (AMD EPYC).", "r²SCAN+rVV10 single point, with a search for lower states, in our DFT code, 5 runs (50 to 51 atoms): 82 to 215 s each on 8 vCPUs (AMD EPYC, Intel Xeon).", "r²SCAN+rVV10 single point of a reference in our DFT code (1 atoms): 4 s on 8 vCPUs (AMD EPYC).", "G₀W₀ of the host in our DFT code (10 atoms): 36 s on 16 vCPUs (Intel Xeon).", "G₀W₀ of a doped supercell in our DFT code (51 atoms): 113 s on 16 vCPUs (AMD EPYC)."]}